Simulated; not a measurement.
{"formula": "Hf3Co2RhGa3", "space_group": "P-62m", "property": "altermagnetism and spin splitting", "method": {"name": "r²SCAN", "program": "dft", "known_error": "Its classing of a given order agreed with a second analysis for all 137 antiferromagnets in our tests, and r²SCAN overstated the largest splitting by 40% in the one metal that we set against photoemission (Yang et al., arXiv:2405.12575)."}, "notes": ["The remaining notes are on the crystal's structure and ground state.", "r²SCAN puts the magnetic metals Cr, Fe and Co too low in energy beside many of their compounds, so one that has been made can seem unstable, most of all where that element is among its competing phases.", "r²SCAN can give a metal moments that are too large, or that the real one lacks, and can choose the wrong order."], "caution": "Some of these results are doubtful; see the notes after them.", "values": {"is_altermagnet": true, "largest_spin_moment_within_a_sphere_μB": 0.95, "wave_type": "i", "mean_splitting_in_the_top_1_eV_of_filled_states_eV": 0.013, "mean_splitting_in_the_bottom_1_eV_of_empty_states_eV": 0.005, "largest_splitting_in_those_filled_states_eV": 0.092, "largest_spin_polarisation_of_a_current_percent": 0, "is_clearly_below_other_sorts_of_order": null, "best_other_order_less_best_altermagnet_meV_per_magnetic_atom": 9.7}, "structure": {"cell": {"a": 7.038, "c": 3.276}, "sites": [["Hf", "3f", 0.3992, 0, 0], ["Co", "2d", "1/3", "2/3", 0.5], ["Rh", "1a", 0, 0, 0], ["Ga", "3g", 0.722, 0, 0.5]], "relaxed_in": "r²SCAN", "starting_structure": "a calculated one from the Open Quantum Materials Database"}, "ground_state": {"method": "r²SCAN", "program": "dft", "energy_above_hull_meV_per_atom": 5, "magnetic_order": "antiferromagnetic"}, "notes_on_the_results": {"notes": ["Those differ slightly, which adds to the error of any difference between the runs, and can by itself fail a check.", "In the calculated order, spins are parallel out to 3.28 Å, and opposed in all of the Co–Co pairs at 4.06 Å and in all at 5.22 Å. The real crystal's pattern can be another.", "It is an altermagnet, of i-wave type. No translation or inversion takes one spin's atoms to the other's, but a twofold rotation does. So the two spins' bands are split, with a sign that changes across six surfaces through Γ. Of the orders that were searched, the best that isn't an altermagnet lies 9.7 meV per Co higher. That compares the best order of each sort on the structure and k-points of the search's rougher runs, and so leaves out what each gains by relaxing. An order that alternates from cell to cell is no altermagnet. For each of the 3 distinct ways to double the cell, the one that is most like this order was also run, with no atom moved from this order's own relaxed structure. The lowest of those, which alternates across the (100) planes, lies 11 meV per Co higher. The energy that is given for the best other order counts the lowest of the doubled cells too.", "The splittings leave out spin–orbit coupling, and are between each band and the same band of the other spin at its k-point. A mean splitting is over a mesh of 1,009 k-points that is skewed to keep off the planes where symmetry allows no splitting. The largest splitting found in the top 1 eV of the filled states is 0.092 eV, between −0.52 and −0.43 eV from the Fermi level, at a point near k = (0.34, 0.13, 0.02). Bands are paired in order of energy, which understates a splitting where they cross. By its symmetry, a current is unpolarised in every direction. Here k is in the reciprocal axes of the conventional cell."]}, "run_times": {"this_property": ["r²SCAN single point with band energies (9 atoms, 735 k-points, bands at 504 k-points, spin-polarised): 61 s on 16 vCPUs (AMD EPYC).", "r²SCAN single point (9 atoms, 432 k-points, spin-polarised): 42 s on 4 vCPUs (AMD EPYC).", "r²SCAN single point (18 atoms, 216 k-points, spin-polarised): 74 s on 16 vCPUs (AMD EPYC).", "r²SCAN single point, 4 runs (18 atoms, spin-polarised): from 79 s (6×6×6 k-mesh) to 1.9 min (216 k-points) on 16 vCPUs (AMD EPYC), summing to 6.3 min.", "Together these used 2.3 vCPU-hours."]}}